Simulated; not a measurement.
{"series": "Ions by the loss of CO from Cr(CO)ₙ, in the gas", "what_changes": "the number of CO ligands, n", "about": "These values are gathered from the members' own records, and the series may have further members that aren't given here. A pair of members is compared in the methods that have both. The methods disagree on it if two put it in opposite orders, each by more than any stated margin, and it's otherwise too close to tell if one is within that margin. Signs are counted likewise. A percentage is null where the mean size is within the margin. Agreement between methods doesn't show that they're right.", "quantities": [{"quantity": "the threshold at 0 K of dissociative ionisation, in eV", "methods_and_checks": ["A threshold is the least energy that an electron has to bring for the parts at rest, with no barrier or resonance calculated, and a negative one means that the step gives out energy. Single points in PySCF, in a triple-zeta basis with diffuse functions (quadruple zeta for CCSD(T)), on ωB97X-D3(BJ) structures, with a shared spin–orbit shift and, unless the value is vertical, zero-point energy. A member may never have been made. Each ion has the lowest form that any start reached. Other isomers weren't searched for, and may lie lower. The check that follows covers only the members that are marked as within it. On 16 measured thresholds of dissociative ionisation (of halomethanes, three hydrides and three carbonyls), ωB97M-V is off by a mean of 0.25 eV (2.1%), which passes the limit of 3% that was set beforehand, as do its trends."], "members": [{"member": "e⁻ + Cr(CO)3 → Cr(CO)2⁺ + CO + 2 e⁻", "note": "The methods disagree on the spin of Cr(CO)3: the singlet is lower in r²SCAN-D4 and B2GP-PLYP-D3(BJ), by up to 1.17 eV. The relaxed Cr(CO)3 is taken as the quintet in every method. CCSD(T) is unsure, since its triples move it by 0.74 eV for this value.", "ωB97M-V": 6.43, "PBE0-D3(BJ)": 7.02, "r²SCAN-D4": 7.62, "B2GP-PLYP-D3(BJ)": 6.53, "CCSD(T)": 6.66}, {"member": "e⁻ + Cr(CO)4 → Cr(CO)3⁺ + CO + 2 e⁻", "note": "It's within the check. ωB97M-V is 0.91 eV from CCSD(T) for this value, so the main value is unsure. CCSD(T) is unsure, since its triples move it by 1.67 eV for this value.", "ωB97M-V": 6.97, "PBE0-D3(BJ)": 7.68, "r²SCAN-D4": 8.61, "B2GP-PLYP-D3(BJ)": 8.65, "CCSD(T)": 7.88}, {"member": "e⁻ + Cr(CO)5 → Cr(CO)4⁺ + CO + 2 e⁻", "note": "It's within the check. The methods disagree on the spin of Cr(CO)4⁺: the quartet is lower in PBE0-D3(BJ) and r²SCAN-D4, by up to 0.15 eV. The relaxed Cr(CO)4⁺ is taken as the sextet in every method. ωB97M-V lies 0.88 eV outside the other functionals' range for this value, so the main value is unsure. In smaller compounds of transition metals where it did so, CCSD(T) usually lay towards the others.", "ωB97M-V": 7.79, "PBE0-D3(BJ)": 8.68, "r²SCAN-D4": 9.55, "B2GP-PLYP-D3(BJ)": 9.73}, {"member": "e⁻ + Cr(CO)6 → Cr(CO)5⁺ + CO + 2 e⁻", "note": "It's within the check. ωB97M-V's threshold for Cr(CO)5⁺ + CO is 0.61 eV (6%) below the measured value that our check had for this molecule. Either may be at fault. The methods disagree on the spin of Cr(CO)5⁺: the quartet is lower in ωB97M-V, by up to 0.03 eV. The relaxed Cr(CO)5⁺ is taken as the doublet in every method. Its own record has more doubts.", "ωB97M-V": 9.09, "PBE0-D3(BJ)": 9.85, "r²SCAN-D4": 10.3, "B2GP-PLYP-D3(BJ)": 10.92}], "agreement": {"margin": 0.05, "all methods": {"on_each_member's_sign": {"agree": 4, "disagree": 0}, "on_each_pair's_order": {"agree": 6, "disagree": 0}}, "PBE0-D3(BJ) against ωB97M-V": {"on_each_member's_sign": {"agree": 4, "disagree": 0}, "on_each_pair's_order": {"agree": 6, "disagree": 0}, "mean_difference": 0.737, "mean_absolute_difference_as_percent_of_the_mean_size": 9.7, "mean_absolute_difference_in_changes_between_members_as_percent_of_their_mean_size": 10.8}, "r²SCAN-D4 against ωB97M-V": {"on_each_member's_sign": {"agree": 4, "disagree": 0}, "on_each_pair's_order": {"agree": 6, "disagree": 0}, "mean_difference": 1.45, "mean_absolute_difference_as_percent_of_the_mean_size": 19.2, "mean_absolute_difference_in_changes_between_members_as_percent_of_their_mean_size": 24.3}, "B2GP-PLYP-D3(BJ) against ωB97M-V": {"on_each_member's_sign": {"agree": 4, "disagree": 0}, "on_each_pair's_order": {"agree": 6, "disagree": 0}, "mean_difference": 1.39, "mean_absolute_difference_as_percent_of_the_mean_size": 18.3, "mean_absolute_difference_in_changes_between_members_as_percent_of_their_mean_size": 64.4}, "CCSD(T) against ωB97M-V": {"on_each_member's_sign": {"agree": 2, "disagree": 0}, "on_each_pair's_order": {"agree": 1, "disagree": 0}, "mean_difference": 0.57, "mean_absolute_difference_as_percent_of_the_mean_size": 8.5, "mean_absolute_difference_in_changes_between_members_as_percent_of_their_mean_size": 125.9}}}, {"quantity": "the threshold at 0 K of dissociative attachment, with the electron on what remains, in eV", "methods_and_checks": ["A threshold is the least energy that an electron has to bring for the parts at rest, with no barrier or resonance calculated, and a negative one means that the step gives out energy. Single points in PySCF, in a triple-zeta basis with diffuse functions (quadruple zeta for CCSD(T)), on ωB97X-D3(BJ) structures, with a shared spin–orbit shift and, unless the value is vertical, zero-point energy. A member may never have been made. Each ion has the lowest form that any start reached. Other isomers weren't searched for, and may lie lower. Thresholds of attachment aren't checked against measurements."], "members": [{"member": "e⁻ + Cr(CO)3 → Cr(CO)2⁻ + CO", "note": "The methods disagree on the spin of Cr(CO)3: the singlet is lower in r²SCAN-D4 and B2GP-PLYP-D3(BJ), by up to 1.17 eV. The relaxed Cr(CO)3 is taken as the quintet in every method. The methods disagree on the spin of Cr(CO)2⁻: the sextet is lower in PBE0-D3(BJ) and r²SCAN-D4, by up to 0.20 eV. The relaxed Cr(CO)2⁻ is taken as the quartet in every method. Its own record has more doubts.", "ωB97M-V": 0.34, "PBE0-D3(BJ)": 0.51, "r²SCAN-D4": 0.65, "B2GP-PLYP-D3(BJ)": 0.62, "CCSD(T)": 0.59}, {"member": "e⁻ + Cr(CO)4 → Cr(CO)3⁻ + CO", "note": "ωB97M-V is 0.48 eV from CCSD(T) for this value, so the main value is unsure. CCSD(T) is unsure, since its triples move it by 0.82 eV for this value. Its own record has more doubts.", "ωB97M-V": 0.15, "PBE0-D3(BJ)": 0.11, "r²SCAN-D4": 0.36, "B2GP-PLYP-D3(BJ)": 1.62, "CCSD(T)": 0.63}, {"member": "e⁻ + Cr(CO)5 → Cr(CO)4⁻ + CO", "note": "In the reference determinant of B2GP-PLYP-D3(BJ), Cr(CO)4⁻ is a mixture of spins (⟨S²⟩ is 0.96, against 0.75 for a pure doublet), which makes B2GP-PLYP-D3(BJ) less sure.", "ωB97M-V": 0.03, "PBE0-D3(BJ)": -0.03, "r²SCAN-D4": -0.15, "B2GP-PLYP-D3(BJ)": 0.1}, {"member": "e⁻ + Cr(CO)6 → Cr(CO)5⁻ + CO", "note": "In the reference determinant of B2GP-PLYP-D3(BJ), Cr(CO)5⁻ is a mixture of spins (⟨S²⟩ is 1.06, against 0.75 for a pure doublet), which makes B2GP-PLYP-D3(BJ) less sure.", "ωB97M-V": -0.25, "PBE0-D3(BJ)": -0.34, "r²SCAN-D4": -0.49, "B2GP-PLYP-D3(BJ)": 0.26}], "agreement": {"margin": 0.05, "all methods": {"on_each_member's_sign": {"agree": 2, "disagree": 2}, "on_each_pair's_order": {"agree": 4, "disagree": 2}}, "PBE0-D3(BJ) against ωB97M-V": {"on_each_member's_sign": {"agree": 3, "disagree": 0, "too_close_to_tell": 1}, "on_each_pair's_order": {"agree": 6, "disagree": 0}, "mean_difference": -0.005, "mean_absolute_difference_as_percent_of_the_mean_size": 46.8, "mean_absolute_difference_in_changes_between_members_as_percent_of_their_mean_size": 42.3}, "r²SCAN-D4 against ωB97M-V": {"on_each_member's_sign": {"agree": 3, "disagree": 0, "too_close_to_tell": 1}, "on_each_pair's_order": {"agree": 6, "disagree": 0}, "mean_difference": 0.025, "mean_absolute_difference_as_percent_of_the_mean_size": 122.1, "mean_absolute_difference_in_changes_between_members_as_percent_of_their_mean_size": 107.9}, "B2GP-PLYP-D3(BJ) against ωB97M-V": {"on_each_member's_sign": {"agree": 2, "disagree": 1, "too_close_to_tell": 1}, "on_each_pair's_order": {"agree": 4, "disagree": 2}, "mean_difference": 0.583, "mean_absolute_difference_as_percent_of_the_mean_size": 302.6, "mean_absolute_difference_in_changes_between_members_as_percent_of_their_mean_size": 234.4}, "CCSD(T) against ωB97M-V": {"on_each_member's_sign": {"agree": 2, "disagree": 0}, "on_each_pair's_order": {"agree": 0, "disagree": 0, "too_close_to_tell": 1}, "mean_difference": 0.365, "mean_absolute_difference_as_percent_of_the_mean_size": 149.0, "mean_absolute_difference_in_changes_between_members_as_percent_of_their_mean_size": 121.1}}}]}